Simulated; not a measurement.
{"formula": "HgNp2I6", "space_group": "P-31m", "property": "magnetic ground state among collinear orders", "method": {"name": "r²SCAN+rVV10", "program": "dft", "known_error": "On compounds of Ce, Yb and the actinides in our tests, it told rightly whether a magnet has a net moment or is an antiferromagnet in 29 of 41, and gave moments to 30 of 43 that have no magnetic order."}, "notes": ["The moments are spins alone, and a site's is that within a sphere whose radius is about 0.4 of its atom's shortest bond.", "The values with spin–orbit coupling rest on a further run, with no atom moved and the spins started along c. All the others leave it out. A small change in an actinide's spin doesn't show that the coupling matters little.", "A partly filled 5f shell has several states in r²SCAN, and a calculation can end in one that is up to 0.1 eV per atom above the lowest, with another gap and another ranking of the magnetic orders.", "The moments on neptunium are the spins alone, without the orbital moment, which opposes the spin and is usually as large or larger. The real moments on neptunium, and their order, may be quite different, or they may vanish.", "r²SCAN puts the filled 5f levels of neptunium too high and the empty ones too low, so the real gap may be much wider than r²SCAN's, as it was by 1.5 to 2 eV in our tests of three dioxides."], "caution": "Some of these results are doubtful; see the notes after them.", "values": {"magnetic_order": "antiferromagnetic", "kind_of_order_is_decided_in_this_method": true, "net_moment_μB_per_formula_unit": 0.0, "site_moments_μB": {"Np": [3.83, -3.83]}, "with_spin_orbit": {"sizes_of_spin_moments_μB": {"Np": 3.69}}, "without_it_on_the_same_k_points": {"sizes_of_spin_moments_μB": {"Np": 3.83}}, "list_of_orders": [{"order": "spins opposed in all of the Np–Np pairs at 4.65 Å and all at 7.60 Å", "energy_meV_per_magnetic_atom": -2.1}, {"order": "the ground state's order (spins opposed in all of the Np–Np pairs at 4.65 Å and none at 7.60 Å)", "energy_meV_per_magnetic_atom": -2.1}, {"order": "spins opposed in 2/3 of the Np–Np pairs at 4.65 Å and all at 7.60 Å", "energy_meV_per_magnetic_atom": -1.5}, {"order": "spins opposed in 2/3 of the Np–Np pairs at 4.65 Å and none at 7.60 Å", "energy_meV_per_magnetic_atom": -1.4}, {"order": "parallel spins", "energy_meV_per_magnetic_atom": 0}]}, "structure": {"cell": {"a": 8.052, "c": 7.601}, "sites": [["Hg", "1a", 0, 0, 0], ["Np", "2d", "1/3", "2/3", 0.5], ["I", "6k", 0.373, 0, 0.2611]], "relaxed_in": "r²SCAN+rVV10", "starting_structure": "a calculated one from the Alexandria database"}, "ground_state": {"method": "r²SCAN+rVV10", "program": "dft", "energy_above_hull_meV_per_atom": 106}, "notes_on_the_results": {"notes": ["By their coarse meshes of k-points, the list's energies can be several meV off.", "The crystal's relaxation moved far from the starting structure.", "The crystal's strongest bonds, judged by their lengths, formed layers before its relaxation, and now form a three-dimensional network.", "Spins are opposed in all of the Np–Np pairs at 4.65 Å. The spins form alternating (100) layers, 2.3 to 4.6 Å apart.", "This is the lowest state found from 12 collinear starts. The list's distances and energies, per Np, are from rougher runs with fewer k-points, on the structure relaxed from parallel spins. With the full k-points, and relaxed only where that promised a gain, this state lies 2.1 meV per Np below parallel spins. Relaxing this order promised next to no gain, so its structure is the one to which the parallel start relaxed. The list leaves out further states, from −1.0 up."]}}